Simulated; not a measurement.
{"formula": "Fe17InO24", "space_group": "Imm2", "property": "Bader charges", "method": {"name": "r²SCAN+U (U = 2.5 eV on Fe), with Bader's analysis of the density", "program": "our DFT code", "known_error": "In our tests on over 100 crystals, our DFT code's and VASP's mean charges of an element differed by 0.01 e in the median, and by about 0.3 e at most, in perchlorates, where our DFT code's match a calculation with all the electrons."}, "notes": ["Sites are numbered by element in the order of the structure's list, and are given only where an element's atoms differ by 0.05 e or more.", "A Bader charge is not an oxidation state: in a salt it's usually smaller, and in an alloy it also counts how the atoms share the space.", "Our own script averages the atoms' charges, and gives any maximum of the density on a bond between two like atoms of a non-metal or metalloid to those atoms.", "The remaining notes are on the crystal's structure and ground state.", "In our tests on oxides, the gap in r²SCAN with a U missed measured ones by 0.5 eV on average, and was about as often too wide as too narrow.", "r²SCAN+U can choose the wrong magnetic order, or give one to a crystal that really has none."], "caution": "The crystal's structure or ground state is in some doubt; see the notes after the results.", "structure": {"cell": {"a": 5.96, "b": 18.01, "c": 8.545}, "sites": [["Fe", "2a", 0, 0, 0], ["Fe", "4c", 0.2477, 0, 0.378], ["Fe", "4d", 0, 0.0852, 0.6315], ["Fe", "4d", 0, 0.1657, 0.2606], ["Fe", "4d", 0, 0.2514, 0.6228], ["Fe", "4d", 0, 0.3323, 0.0009], ["Fe", "4d", 0, 0.4162, 0.6378], ["Fe", "8e", 0.2471, 0.1692, 0.8824], ["In", "2b", 0, 0.5, 0.2654], ["O", "4c", 0.2239, 0, 0.623], ["O", "4c", 0.2668, 0, 0.1261], ["O", "4d", 0, 0.0818, 0.39], ["O", "4d", 0, 0.0834, 0.8676], ["O", "4d", 0, 0.2485, 0.3921], ["O", "4d", 0, 0.2467, 0.8713], ["O", "4d", 0, 0.4062, 0.4011], ["O", "4d", 0, 0.4176, 0.8716], ["O", "8e", 0.2366, 0.1671, 0.6294], ["O", "8e", 0.2346, 0.3331, 0.6353]], "relaxed_in": "r²SCAN+U (U = 2.5 eV on Fe)", "starting_structure": "a calculated one from the Materials Project"}, "values": {"mean_charges_e": {"Fe": 1.73, "In": 1.9, "O": -1.31}, "charges_of_unlike_sites_e": {"Fe1": 1.8, "Fe2": 1.5, "Fe3": 1.91, "Fe4": 1.81, "Fe5": 1.87, "Fe6": 1.81, "Fe7": 1.9, "Fe8": 1.51}, "mean_basin_volumes_Å3": {"Fe": 8.6, "In": 13.9, "O": 12.4}}, "ground_state": {"method": "r²SCAN+U", "program": "our DFT code", "energy_above_hull_meV_per_atom": 8, "magnetic_order": "ferrimagnetic"}, "notes_on_the_results": {"notes": ["The remaining notes are on the crystal's structure and ground state.", "The lowest calculated mixture of competing phases rests on the fitted energy of Fe, with which that metal's compounds are usually off by 0.1 eV for each of its atoms, and seldom by over 0.3. Alloys and other metal-rich compounds of Fe are left out in r²SCAN+U, and one of them might lower the mixture."]}, "run_times": {"this_property": ["Our DFT code, r²SCAN+U single point with Bader charges (42 atoms, 96 k-points, spin-polarised): 2.1 min on 16 vCPUs (AMD EPYC)."]}}